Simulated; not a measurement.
{"formula": "Ga2Te2Se", "space_group": "Cc", "property": "Seebeck coefficient against doping and temperature", "of": {"carriers": "electrons"}, "method": {"name": "Boltzmann equation at a constant relaxation time, on r²SCAN's bands with spin–orbit coupling and without rVV10", "program": "The DFT code and BoltzTraP2 26.3.1", "known_error": "In our only tests with gaps over 1 eV in r²SCAN, on three oxides and TiCoSb, whose gaps reach 2.2 eV, it fell short of all 14 measured coefficients, typically by a third."}, "notes": ["Each mass is that of one parabolic band with as many electrons and the same conductivity or Seebeck coefficient.", "The values without an axis are for grains of all orientations side by side. In so low a symmetry the axes are the conductivity's principal ones, which are found anew at each doping and temperature.", "While one sign of carrier conducts, the coefficient depends on how the relaxation time changes with energy, and not on its length. The second set of values has scattering in proportion to the density of states, which in doped crystals missed measurements by more, nearly always falling short, and sometimes had the wrong sign.", "Doping only moves the Fermi level in the static crystal's bands, which is crude at 10²¹ per cm³. Phonon drag and polarons are left out, and whether the crystal can be so doped or so heated isn't calculated.", "The remaining notes are on the crystal's structure and ground state.", "The gap in r²SCAN+rVV10 is typically 20 to 30% too narrow, by our tests.", "With spin–orbit coupling a gap in r²SCAN+rVV10 is usually too narrow, so it needn't be nearer the real one than the gap without."], "structure": {"cell": {"a": 12.297, "b": 7.06, "c": 7.907, "beta": 120.76}, "sites": [["Ga", "4a", 0, 0.057, 0], ["Ga", "4a", 0.1551, 0.3948, 0.4973], ["Te", "4a", 0.0133, 0.4159, 0.1093], ["Te", "4a", 0.3562, 0.3877, 0.1137], ["Se", "4a", 0.1992, 0.0888, 0.6331]], "relaxed_in": "r²SCAN+rVV10", "starting_structure": "a calculated one from the Open Quantum Materials Database"}, "values": {"net_doping_per_cm3": [1e+18, 1e+19, 1e+20, 1e+21], "seebeck_coefficient_microvolt_per_K": {"300 K": [-398, -211, -122, -69], "600 K": [-581, -389, -234, -115], "900 K": [-688, -492, -306, -148]}, "seebeck_coefficient_with_scattering_by_density_of_states_microvolt_per_K": {"300 K": [-341, -148, 13, -24], "600 K": [-440, -244, -69, -27], "900 K": [-526, -330, -144, -44]}, "seebeck_coefficient_by_axis_microvolt_per_K": {"best conducting": {"300 K": [-397, -210, -127, -71], "600 K": [-587, -395, -240, -115], "900 K": [-691, -495, -309, -145]}, "second": {"300 K": [-392, -204, -105, -73], "600 K": [-563, -372, -220, -120], "900 K": [-679, -483, -301, -152]}, "third": {"300 K": [-437, -254, -150, -55], "600 K": [-617, -422, -248, -105], "900 K": [-701, -506, -315, -150]}}, "conductivity_over_relaxation_time_1e18_per_ohm_m_s": {"300 K": [0.085, 0.85, 6.8, 45], "600 K": [0.064, 0.63, 5.6, 41], "900 K": [0.049, 0.49, 4.6, 38]}, "conductivity_over_relaxation_time_by_axis_1e18_per_ohm_m_s": {"best conducting": {"300 K": [0.12, 1.2, 9.6, 70], "600 K": [0.093, 0.92, 8.3, 64], "900 K": [0.073, 0.72, 6.9, 57]}, "second": {"300 K": [0.11, 1.1, 8.0, 45], "600 K": [0.077, 0.75, 6.3, 43], "900 K": [0.055, 0.54, 5.1, 40]}, "third": {"300 K": [0.021, 0.22, 2.7, 19], "600 K": [0.022, 0.23, 2.2, 17], "900 K": [0.019, 0.19, 1.9, 15]}}, "undoped_seebeck_coefficient_microvolt_per_K": {"600 K": -410, "900 K": -278}, "undoped_seebeck_coefficient_with_scattering_by_density_of_states_microvolt_per_K": {"600 K": -490, "900 K": -227}, "undoped_seebeck_coefficient_by_axis_microvolt_per_K": {"best conducting": {"600 K": -791, "900 K": -569}, "second": {"600 K": -386, "900 K": -263}, "third": {"600 K": 280, "900 K": 217}}, "undoped_conductivity_over_relaxation_time_1e18_per_ohm_m_s": {"600 K": 1.2e-05, "900 K": 0.0018}, "undoped_conductivity_over_relaxation_time_by_axis_1e18_per_ohm_m_s": {"best conducting": {"600 K": 1.4e-05, "900 K": 0.0021}, "second": {"600 K": 1.4e-05, "900 K": 0.002}, "third": {"600 K": 7.3e-06, "900 K": 0.0012}}, "undoped_carriers_of_each_sign_per_cm3": {"600 K": 120000000000000.0, "900 K": 2.3e+16}, "fermi_level_above_the_conduction_band_bottom_eV": {"300 K": [-0.05, 0.02, 0.13, 0.27], "600 K": [-0.19, -0.06, 0.07, 0.25], "900 K": [-0.37, -0.19, 0.0, 0.22]}, "conductivity_mass_in_electron_masses": {"300 K": [0.33, 0.33, 0.42, 0.63], "600 K": [0.44, 0.45, 0.5, 0.68], "900 K": [0.58, 0.58, 0.61, 0.75]}, "seebeck_mass_in_electron_masses": {"300 K": [0.48, 0.49, 0.99, 2.4], "600 K": [0.99, 1.0, 1.4, 2.1], "900 K": [1.5, 1.5, 1.7, 2.0]}, "highest_power_factor_over_relaxation_time_1e10_W_per_m_K2_s": {"300 K": 23, "600 K": 56, "900 K": 83}, "doping_at_that_power_factor_per_cm3": {"300 K": 7e+20, "600 K": 8e+20, "900 K": 9e+20}, "seebeck_coefficient_at_that_power_factor_microvolt_per_K": {"300 K": -83, "600 K": -130, "900 K": -156}, "with_a_coefficient_of_at_least_100_microvolt_per_K": {"highest_power_factor_over_relaxation_time_1e10_W_per_m_K2_s": {"300 K": 21}, "doping_at_that_power_factor_per_cm3": {"300 K": 4e+20}, "seebeck_coefficient_at_that_power_factor_microvolt_per_K": {"300 K": -101}}, "gap_of_these_bands_eV": 1.31}, "ground_state": {"method": "r²SCAN+rVV10", "program": "dft", "energy_above_hull_meV_per_atom": 15, "magnetic_order": "none"}, "notes_on_the_results": {"notes": ["The bands have a gap of 1.31 eV, against a gap of 1.49 eV without spin–orbit coupling.", "Within 0.3 eV of their bottom, the conduction bands have minima at Γ (one valley), at a point near k = (1, 0.33, −0.33) (4 valleys, in one spin–orbit branch, 0.12 eV higher), at a point near k = (0.99, 0.35, −0.35) (4 valleys, in one spin–orbit branch, 0.18 eV higher) and at Γ (one valley, 0.24 eV higher). Here k is in the reciprocal axes of the conventional cell. Valleys with a barrier of under 15 meV between them count as one. Where the coupling parts the spins, a valley that is named for a point may lie beside it. Where two bands cross, the interpolation can make the crossing look like a valley.", "The sums count the calculated bands' states within 1.2 eV of the band edges, with BoltzTraP2's limit on the Fermi function's argument (fd._FD_XMAX) set to 60. For the second set, our script finds the mean squared velocity at each energy in bins of 0.005 meV, on up to eight randomly shifted k-meshes.", "BoltzTraP2 interpolated the bands from 365 k-points that symmetry leaves distinct, and misses further points near the edges by about 2 meV. As a check, the sums were repeated with those further points in the interpolation, with other random shifts. That changes the given tables of Seebeck coefficients and conductivities by 1% or less, with a coefficient's size taken as at least 86 μV/K and at most 500.", "The undoped values hang on the gap, and the coefficient above all on the assumption that electrons and holes have the same relaxation time. At 600 and 900 K they hold only for a perfect crystal, since a real one's defects can outnumber so few carriers. At 300 K so few carriers cross the gap that they aren't given.", "The highest power factor is sought among the dopings of 10¹⁷ to 10²¹ per cm³ that give the coefficient the carriers' own sign, and leave the Fermi level within 0.5 eV of the gap. At 300 K its coefficient is under 100 μV/K in size, so the carriers' own conduction of heat would leave a poor thermoelectric."]}, "run_times": {"this_property": ["r²SCAN single point, 2 runs (10 atoms): 23 s (36 k-points) and 35 s (135 k-points) on 4 vCPUs (AMD EPYC).", "r²SCAN single point with band energies (10 atoms, 36 k-points, bands at 75 k-points): 13 s on 16 vCPUs (AMD EPYC).", "r²SCAN single point with band energies, 2 runs (10 atoms, 36 k-points): 17 s (bands at 15 k-points) and 18 s (bands at 22 k-points) on 4 vCPUs (AMD EPYC).", "r²SCAN+SOC single point with band energies, 4 runs (10 atoms, 36 k-points): from 17 s (bands at 40 k-points) to 99 s (bands at 170 k-points) on 16 vCPUs, summing to 3.8 min.", "BoltzTraP2, band interpolation and Boltzmann transport, 2 runs (10 atoms, 18 bands): 54 s (397 irreducible k-points) and 57 s (365 irreducible k-points) on 4 vCPUs (AMD EPYC).", "BoltzTraP2, band interpolation and search for valleys (10 atoms, 18 bands, 365 irreducible k-points): 23 s on 4 vCPUs (AMD EPYC).", "Together these used 79 vCPU-minutes."]}}